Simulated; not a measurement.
{"formula": "Ti4Co7Ge6", "space_group": "Im-3m", "property": "phonon-limited electrical resistivity", "method": {"name": "An attempt at harmonic phonons and their coupling to each spin's electrons by linear response in PBEsol, without spin–orbit coupling", "program": "dft", "known_error": "It leaves out magnons and disorder of the spins, and in our tests it gave 0.24 to 0.79 times the measured resistivities of seven magnets that are ordered at 300 K, and Fe's current a polarisation of 21%, against 77% measured in a film (arXiv:2412.20531)."}, "notes": ["It's in PBEsol since we don't run r²SCAN's linear response on magnets.", "The remaining notes are on the crystal's structure and ground state.", "r²SCAN puts the magnetic metals Cr, Fe and Co too low in energy beside many of their compounds, so one that has been made can seem unstable, most of all where that element is among its competing phases.", "r²SCAN can give a metal moments that are too large, or that the real one lacks, and can choose the wrong order."], "caution": "The crystal's structure or ground state is in some doubt; see the notes after the results.", "values": {"resistivity_300K_microohm_cm": null}, "structure": {"cell": {"a": 7.613}, "sites": [["Ti", "8c", 0.25, 0.25, 0.25], ["Co", "2a", 0, 0, 0], ["Co", "12d", 0.25, 0, 0.5], ["Ge", "12e", 0.3117, 0, 0]], "relaxed_in": "r²SCAN", "starting_structure": "a calculated one from the Materials Project"}, "ground_state": {"method": "r²SCAN", "program": "dft", "energy_above_hull_meV_per_atom": 30, "magnetic_order": "ferrimagnetic"}, "notes_on_the_results": {"notes": ["No value is given. PBEsol loses its moments, so the response would be of another state than the ground state's. Either state may be the real one.", "The remaining notes are on the crystal's structure and ground state.", "In its magnetic order, a distortion strains the crystal by up to 0.3% and shifts atoms by up to 0.02 Å, which is averaged out in the structure that is given."]}, "run_times": {"this_property": ["PBEsol single point (17 atoms, 45 k-points, spin-polarised): 17 s on 4 vCPUs (AMD EPYC).", "PBEsol relaxation, 3 runs (17 atoms): from 18 s (192 k-points, 6 steps) to 35 s (500 k-points, spin-polarised, 2 steps) on 16 vCPUs, summing to 75 s.", "Together these used 21 vCPU-minutes."]}}